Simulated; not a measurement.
{"formula": "Nb2MoRu5B2", "space_group": "P4/mbm", "property": "Mössbauer parameters", "of": {"nucleus": "99Ru"}, "method": {"name": "r²SCAN", "program": "dft", "known_error": "In our tests its isomer shifts missed 11 measured ones by 0.06 mm/s on average, of a range of 1.9."}, "notes": ["The parameters are for atoms at rest. Velocities are for the γ ray of 89.4 keV. The coupling is eQVzz, for the excited level's tabulated quadrupole moment Q of +231 mb (Stone, IAEA, INDC(NDS)-0833, 2021). A site's number counts its element's sites in the structure's order.", "The isomer shift is against Ru metal, from the density at the nucleus by a straight line that is fitted to the measured shifts of 11 sites. Four of those are complex ions, which we calculated in salts of our own choice. We haven't compared this nucleus's calculated couplings with measured ones."], "structure": {"cell": {"a": 9.438, "c": 2.937}, "sites": [["Nb", "4g", 0.1772, 0.6772, 0], ["Mo", "2a", 0, 0, 0], ["Ru", "2c", 0, 0.5, 0.5], ["Ru", "8j", 0.071, 0.2192, 0.5], ["B", "4g", 0.379, 0.879, 0]], "relaxed_in": "r²SCAN", "starting_structure": "a calculated one from the Alexandria database"}, "values": {"sites": {"Ru1": {"isomer_shift_mm_per_s": -0.08, "quadrupole_coupling_mm_per_s": -0.3, "Vzz_1e21_V_per_m2": -3.93, "asymmetry": 0.74, "Vzz_axis": "at right angles to c"}, "Ru2": {"isomer_shift_mm_per_s": -0.07, "quadrupole_coupling_mm_per_s": 0.16, "Vzz_1e21_V_per_m2": 2.03, "asymmetry": 0.4, "Vzz_axis": "at right angles to c"}}, "mean_isomer_shift_mm_per_s": -0.08}, "ground_state": {"method": "r²SCAN", "program": "dft", "energy_above_hull_meV_per_atom": 1, "magnetic_order": "none"}, "notes_on_the_results": {"notes": ["By Löwdin's projections, Ru1's d orbitals hold 7.21 electrons, and dxy + dx²−y² − (dxz + dyz)/2 − dz² is +0.17, with z along the axis of Vzz; Ru2's d orbitals hold 7.23 electrons, and dxy + dx²−y² − (dxz + dyz)/2 − dz² is −0.01, with z along the axis of Vzz. These counts move charge from anions to cations, so they compare only between sites with like neighbours, and to about 0.03 electron. A positive imbalance makes Vzz more positive, but uneven p orbitals, which aren't counted, often outweigh it."]}, "run_times": {"this_property": ["r²SCAN single point with electric field gradients, 2 runs (20 atoms): 8 s (352 k-points) and 31 s (700 k-points) on 16 vCPUs.", "r²SCAN single point (20 atoms, 352 k-points): 21 s on 16 vCPUs (Intel Xeon).", "Together these used 16 vCPU-minutes."]}}